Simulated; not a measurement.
{"formula": "Sr3Mg2Cu2P4", "space_group": "P-3m1", "property": "electric field gradients and quadrupole couplings", "method": {"name": "r²SCAN", "program": "dft", "known_error": "In our tests on 74 crystals, 83 quadrupole couplings of various elements lay typically 10% from the measured ones, and within 25% four times in five, though small ones can be far off."}, "notes": ["The gradients are for atoms at rest. Vzz is the tensor's principal value of largest size. A coupling is the size of eQVzz/h, for the isotope's tabulated quadrupole moment Q (Stone, IAEA, INDC(NDS)-0833, 2021). A site's number counts its element's sites in the structure's order."], "values": {"sites": {"Sr1": {"Vzz_1e21_V_per_m2": -2.08, "asymmetry": 0.0, "isotope": "87Sr", "quadrupole_coupling_size_MHz": 15.3, "highest_NQR_line_MHz": 2.55}, "Sr2": {"Vzz_1e21_V_per_m2": -2.12, "asymmetry": 0.0, "isotope": "87Sr", "quadrupole_coupling_size_MHz": 15.7, "highest_NQR_line_MHz": 2.61}, "Mg": {"Vzz_1e21_V_per_m2": 0.54, "asymmetry": 0.0, "isotope": "25Mg", "quadrupole_coupling_size_MHz": 2.59, "highest_NQR_line_MHz": 0.777}, "Cu": {"Vzz_1e21_V_per_m2": 11.1, "asymmetry": 0.0, "Vzz_axis": "along c", "isotope": "63Cu", "quadrupole_coupling_size_MHz": 59.1, "highest_NQR_line_MHz": 29.6}, "P1": {"Vzz_1e21_V_per_m2": -2.63, "asymmetry": 0.0}, "P2": {"Vzz_1e21_V_per_m2": 1.26, "asymmetry": 0.0}}}, "structure": {"cell": {"a": 4.19, "c": 15.743}, "sites": [["Sr", "1a", 0, 0, 0], ["Sr", "2c", 0, 0, 0.2664], ["Mg", "2d", "1/3", "2/3", 0.4406], ["Cu", "2d", "1/3", "2/3", 0.8665], ["P", "2d", "1/3", "2/3", 0.1332], ["P", "2d", "1/3", "2/3", 0.6093]], "relaxed_in": "r²SCAN", "starting_structure": "a calculated one, made by putting other elements into a structure from the Materials Project or the Crystallography Open Database and relaxing it with the learned potential PET-OMat"}, "ground_state": {"method": "r²SCAN", "program": "dft", "energy_above_hull_meV_per_atom": 11, "magnetic_order": "none"}, "notes_on_the_results": {"notes": ["By Löwdin's projections, Cu's d orbitals hold 9.76 electrons, and dxy + dx²−y² − (dxz + dyz)/2 − dz² is −0.02, with z along the axis of Vzz. These counts move charge from anions to cations, so they compare only between sites with like neighbours, and to about 0.03 electron. A positive imbalance makes Vzz more positive, but uneven p orbitals, which aren't counted, often outweigh it.", "The remaining notes are on the crystal's structure and ground state.", "At its size, the gap in r²SCAN is typically 20 to 40% too narrow, by our tests, and can be under half the real one."]}, "run_times": {"this_property": ["r²SCAN single point with electric field gradients (11 atoms, 225 k-points): 15 s on 4 vCPUs (AMD EPYC).", "r²SCAN single point (11 atoms, 225 k-points): 18 s on 4 vCPUs (AMD EPYC).", "Together these used 2.2 vCPU-minutes."]}}